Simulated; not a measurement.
{"formula": "Ag5Au4Zn4", "space_group": "I4/m", "property": "optical response and colour of a metal", "method": {"name": "r²SCAN", "program": "dft", "known_error": "In our tests on 21 metals, its reflectance near 633 nm missed the measured one by 4 percentage points in the median, but by 19 to 28 in copper, TiN and AuAl₂, and in an earlier test by 38 in VN."}, "notes": ["The spectrum is that of independent particles, without local fields or spin–orbit coupling. The free electrons' damping isn't calculated, but taken as 0.1 eV. The transitions between bands are smeared by 0.1 eV, and their lifetimes, which would smooth peaks and dips, are left out.", "A reflectance is a flat surface's at normal incidence, and the colour is that of its mirror reflection in daylight. They and ε are means over polarisations. The film is free-standing and has that mean ε, and the sunlight is AM1.5G. The sphere is far smaller than the wavelength, and a value for a range is a mean over photon energy.", "r²SCAN puts the filled d bands of Ag and Au too high, so any transitions from them begin too low, in a true metal by some tenths of an eV.", "The lowest plasmon is taken as the first energy at which ε₁ rises through zero with an ε₂ under 2, or under 5 if that zero is sharp."], "structure": {"cell": {"a": 10.194, "c": 4.084}, "sites": [["Ag", "2a", 0, 0, 0], ["Ag", "8h", 0.3116, 0.4465, 0], ["Au", "8h", 0.0916, 0.6226, 0], ["Zn", "8h", 0.142, 0.2359, 0]], "relaxed_in": "r²SCAN", "starting_structure": "a calculated one from the Alexandria database"}, "values": {"unscreened_plasma_energy_of_free_electrons_eV": 7.15, "polarisation_of_plasmon_and_onset": "none, as they are those of the mean ε", "lowest_plasmon_eV": null, "interband_onset_eV": null, "reflectance_percent": {"450 nm": 65, "550 nm": 75, "633 nm": 83, "650 nm": 85}, "permittivity_at_633_nm": {"ε1": -16, "ε2": 7.1}, "interband_ε2": {"0.5 eV": 172, "0.75 eV": 57, "1 eV": 25, "1.25 eV": 14, "1.5 eV": 9.0, "2 eV": 6.6, "3 eV": 5.8, "5 eV": 3.9}, "plasmonic_quality_−ε1/ε2_at_633_nm": 2.3, "colour_CIELAB": {"L*": 90, "a*": 2, "b*": 8, "C*": 9}, "sunlight_absorbed_by_an_opaque_piece_percent": 17, "daylight_through_a_10_nm_film_percent": 38, "width_of_hyperbolic_range_eV": 0.0, "absorption_of_a_small_sphere_in_water_um2_per_um3": {"400 to 700 nm": 23, "700 to 1350 nm": 1.3}, "mean_interband_ε2_from_800_to_2500_nm": 43}, "ground_state": {"method": "r²SCAN", "program": "dft", "energy_above_hull_meV_per_atom": 55, "magnetic_order": "none"}, "notes_on_the_results": {"notes": ["The free electrons' plasma energy is 7.15 eV (7.2 across c and 7.1 along c). The mean ε₁ first rises through zero at 7.26 eV, but with an ε₂ of 2.9 that is too damped to count as a plasmon. With such a loss a zero counts only if its width is under a fifth of its energy, and this one's width is more than that energy. The mean ε has no plasmon up to 23 eV.", "The mean ε₂ of the transitions between bands is already over 1 at 0.3 eV, the lowest energy that is looked at, so no onset is given.", "The absorption of a small sphere of it in water has no strong, clear peak between 0.5 and 5 eV, but rises to 109 μm² per μm³ by 5 eV. The sphere's plasmon needs ε₁ near −3.5 and a small ε₂."]}, "run_times": {"this_property": ["r²SCAN single point with independent-particle optics (13 atoms, 324 k-points, 162-point k-mesh for the optics, 177 bands, k·p interpolation between the k-points): 87 s on 4 vCPUs (Intel Xeon)."]}}